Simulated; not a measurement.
{"formula": "Rb2KOsO4", "space_group": "I4/mmm", "property": "orbital make-up of the electronic states", "method": {"name": "r²SCAN, with Löwdin's projections of the states", "program": "our DFT code", "known_error": "In our tests on 61 crystals, our DFT code and VASP agreed within 0.05 eV on a centre and 1 point on a share nine times in ten, but another choice of orbitals often changes a share by 10 to 60% of itself, and typically moves a centre by 0.1 eV, or by 0.3 for an early metal's d and 0.7 for a metal's p."}, "notes": ["Our DFT code projects the states on free atoms' orbitals, made orthogonal by Löwdin's method, and our own script averages over energy, so counts and shares are approximate.", "A shell's centre is the mean energy of the middle 80% of its filled states, over all its element's atoms, and its marks are the means around their 10% and 90% points. Its count includes its share of the bonds, so a formally empty shell has one too.", "What a shell has below the lowest energy that is counted, as in the 2s bands of N, O and F, is left out, so its count can be short.", "Energies are from the valence-band top, and states are counted down to −12 eV, or −17 for Rb 4p and K 3p. A shell may have gaps between its marks, so its centre is a mean and needn't be a level. Weight in a distant band can pull a mark far out, and the centre too.", "The shares of the highest filled and the lowest empty state are means over any states that are degenerate with them. Those within 0.3 eV can differ, since a flatter band nearby can outweigh that state.", "The rest of the states lies in shells that aren't named, such as most elements' outer s, or in no orbital, as between the atoms. Most metals' empty p shells aren't projected on, so their neighbours' counts and shares take in part of that weight.", "These states are calculated without spin–orbit coupling, which would split Os 5d and Rb 4p.", "The remaining notes are on the crystal's structure and ground state.", "The magnetic orders were compared without spin–orbit coupling, which is strong on Os, and can change which is lowest.", "r²SCAN can choose the wrong magnetic order, or give one to a crystal that really has none."], "caution": "The crystal's structure or ground state is in some doubt; see the notes after the results.", "structure": {"cell": {"a": 6.399, "c": 7.545}, "sites": [["Rb", "4d", 0, 0.5, 0.25], ["K", "2a", 0, 0, 0], ["Os", "2b", 0, 0, 0.5], ["O", "8h", 0.2969, 0.2969, 0]], "relaxed_in": "r²SCAN", "starting_structure": "a calculated one, made by putting other elements into a structure from the Materials Project or the Crystallography Open Database and relaxing it with the learned potential PET-OMat"}, "values": {"filled_shells": {"Rb 4p": {"electrons_per_atom": 6.0, "centre_eV": -11.02, "lower_mark_eV": -11.2, "upper_mark_eV": -10.8}, "K 3p": {"electrons_per_atom": 5.9, "centre_eV": -14.18, "lower_mark_eV": -14.3, "upper_mark_eV": -14.1}, "Os 5d": {"electrons_per_atom": 5.4, "centre_eV": -4.7, "lower_mark_eV": -6.8, "upper_mark_eV": -1.3}, "O 2p": {"electrons_per_atom": 4.9, "centre_eV": -3.72, "lower_mark_eV": -6.5, "upper_mark_eV": -1.9}}, "shares_within_0.3_eV_of_the_valence_band_top_percent": {"O 2p": 51, "Os 5d": 46, "the rest": 3}, "shares_within_0.3_eV_of_the_conduction_band_bottom_percent": {"Os 5d": 53, "O 2p": 43, "the rest": 4}, "shares_of_the_highest_filled_state_percent": {"O 2p": 53, "Os 5d": 45, "the rest": 2}, "shares_of_the_lowest_empty_state_percent": {"Os 5d": 53, "O 2p": 41, "the rest": 6}}, "ground_state": {"method": "r²SCAN", "program": "our DFT code", "energy_above_hull_meV_per_atom": 0, "magnetic_order": "antiferromagnetic", "kind_of_order_is_decided_in_this_method": false}, "notes_on_the_results": {"notes": ["The highest energy at which Rb 4p holds most of the states is −10.61 eV, and the next band begins 3.35 eV above that. The highest energy at which K 3p holds most of the states is −14.01 eV, and the next band begins 2.50 eV above that.", "The remaining notes are on the crystal's structure and ground state.", "The magnetic order is undecided, since the lowest states are too close to rank with confidence.", "The gap depends on the order: in r²SCAN and on the same k-points, another state, with a net moment of 1.0 μB per formula unit, has a gap that is 0.10 eV narrower.", "A distortion to a lower symmetry strains the crystal by up to 0.7% and shifts atoms by up to 0.03 Å, which is averaged out in the structure that is given.", "Without a U, the gap in r²SCAN of a compound with moments on an open d shell can be several times too narrow."]}, "run_times": {"this_property": ["Our DFT code, r²SCAN single point with density of states (16 atoms, 100 k-points, 700-point k-mesh for the density of states, spin-polarised): 83 s on 16 vCPUs (Intel Xeon)."]}}